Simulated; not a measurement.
{"formula": "CaTi4O8", "space_group": "P-1", "property": "band gap", "method": {"name": "HSE06, without phonons or spin–orbit coupling", "program": "dft", "known_error": "In our tests on seven magnetic oxides of Ti or V, HSE06's gap was 0.9 to 2.2 eV wider than the measured one."}, "notes": ["HSE06 can hold up moments and open a false gap in a compound that is really a metal, as many with one d electron or a mixed valence are.", "Coordinates of k are in the reciprocal axes of the conventional cell.", "The remaining notes are on the crystal's structure and ground state.", "r²SCAN+U can choose the wrong magnetic order, or give one to a crystal that really has none.", "A U can give moments to a compound with one d electron that really has none, as it does the metal SrVO₃, and VO₂, whose ions really pair.", "With a U, an order of the d orbitals can distort a crystal far more than it really does."], "values": {"band_gap_eV": 1.61, "gap_type": "indirect", "valence_top_at": "zone-boundary point k = (0.5, 0, −0.5)", "conduction_bottom_at": "Γ", "least_direct_gap_eV": 1.7, "least_direct_gap_at": "zone-boundary point k = (0.5, 0, 0)", "sizes_of_the_largest_moments_within_atomic_spheres_μB": {"Ti": 0.66}}, "structure": {"cell": {"a": 5.997, "b": 6.018, "c": 6.263, "alpha": 61.53, "beta": 77.96, "gamma": 60.61}, "sites": [["Ca", "1a", 0, 0, 0], ["Ti", "2i", 0.0105, 0.7138, 0.5636], ["Ti", "2i", 0.4983, 0.2478, 0.5059], ["O", "2i", 0.1543, 0.3153, 0.695], ["O", "2i", 0.1563, 0.8399, 0.6918], ["O", "2i", 0.303, 0.6902, 0.3324], ["O", "2i", 0.32, 0.1929, 0.3149]], "relaxed_in": "r²SCAN+U (U = 1.4 eV on Ti)", "starting_structure": "a calculated one from the Alexandria database"}, "ground_state": {"method": "r²SCAN+U", "program": "dft", "energy_above_hull_meV_per_atom": 76, "band_gap_eV": 0.86, "magnetic_order": "antiferromagnetic"}, "notes_on_the_results": {"notes": ["The remaining notes are on the crystal's structure and ground state.", "The crystal's relaxation began in space group C2/m with 13 atoms in the primitive cell, and didn't keep that symmetry.", "Against the structure on which the magnetic orders were first compared, the lowest one's relaxation shifts atoms by up to 0.07 Å."]}, "run_times": {"this_property": ["HSE06 single point with band energies (13 atoms, 48 k-points, bands at 5 k-points, spin-polarised): 59 s on 16 vCPUs (AMD EPYC)."]}}